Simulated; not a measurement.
{"material": "amorphous SiO₂/largely crystalline HfO₂ with an oxide layer of 50% Ca and 50% Sn", "family": "dipole layers between amorphous silica and largely crystalline hafnia", "design": {"dopant": "Sn", "codopant": "Ca", "share": 50}, "added_cations_1e14_per_cm2": {"Ca": 3.63, "Sn": 3.63}, "method": "Learned potentials made this structure. NEP89 quenched the two films, and PET-MAD relaxed them, and then, with every mass set to 25 u, melted the middle of the stack at 5000 K, held it at 3200 K for 4.5 ps, cooled it to 1400 K in 9 ps and then to 100 K, and relaxed it. r²SCAN at 500 eV (PAW, Γ point, dipole correction) then relaxed it for up to 12 steps, towards 0.12 eV/Å. Atoms tagged 0 stayed where the potentials put them, and those tagged 2 moved as one body. The undoped stacks' and crystalline oxides' values were calculated beforehand in the DFT code, with the same PAW files. A threshold shift is the vacuum step of a blank, which is the same stack with a layer of HfO₂, less this stack's.", "check_against_measurements": "This method missed its check: for six elements, differences between mean shifts were 0.32 V off, where 0.25 was allowed and predicting no change gives 0.44. That supports a large change's direction, and not its size. The other quantities are unchecked. No measured shift was compared for Ca. No measured shift was compared for Sn.", "limits": "There is no silicon channel, gate metal or fixed charge, and the layer was put at the interface by hand. The potentials have no explicit long-range electrostatics. PET-MAD's energies favour large dipoles more than r²SCAN's do, so it probably exaggerates differences between layers. The slab's free faces can set its gap. The melt's height is fixed by an assumed volume for each oxide, which the added thickness mostly repeats.", "note": "This is one small glass. Its step scatters from glass to glass by 0.6 to 1.2 V, depending on the layer, so only the mean of many is a prediction. A state's shares are as the DFT code divides it among the atoms, and another division would give other shares.", "zero_of_the_shifts": "The blank only adds HfO₂ to HfO₂, which should shift nothing, yet its vacuum step lies 0.26 ± 0.05 V from that of the stack with no layer, for an unknown cause. So the zero of these shifts is unsure by about that much, and those from the blank were mostly more negative than the measured ones.", "threshold_shift_of_all_cells_V": {"mean": -0.522, "standard_error": 0.074, "cells": 123, "mean_from_the_stack_with_no_layer": -0.273}, "r2SCAN": {"vacuum_step_hafnia_less_silica_eV": -0.428, "slab_gap_eV": 2.732, "highest_filled_state_shares": {"Si": 0.0, "O": 0.97, "Hf": 0.02, "Sn": 0.0, "Ca": 0.02}, "lowest_empty_state_shares": {"Si": 0.02, "O": 0.63, "Hf": 0.07, "Sn": 0.22, "Ca": 0.05}, "threshold_shift_V": -1.08, "largest_force_left_eV_per_angstrom": 0.302, "dopants": {"Ca": {"effective_coordination_number": 4.41, "oxygen_bond_angstrom": 2.374, "share_of_its_oxygens_on_Si": 0.47, "share_of_its_oxygens_on_Hf": 0.47}, "Sn": {"effective_coordination_number": 4.19, "oxygen_bond_angstrom": 2.028, "share_of_its_oxygens_on_Si": 0.29, "share_of_its_oxygens_on_Hf": 0.5}}, "Si_O_Si_bridges": 44, "oxygens_on_one_Si": 8, "O_O_bonds": 1}, "structure_from_the_learned_potentials": {"cell_angstrom": [10.5, 10.5, 29.0], "elements": "Si O O O O O O Si O Si O O Si O Si Si O O O O O O O Si O Si Si Si O Si O O Si O Si O O O Si Si O O O O O O Si Si O O O O O O Si Si O O O O O Si Si O O O O Si O Si O Si O Hf Hf O Hf Hf Hf O O Hf Hf O O Hf Hf O Hf O O O O O O O Hf O Hf Hf O O O Hf O O O O O O Hf O O Hf O O O Hf O O O Hf O O O Hf O Hf O O O O O O O Hf Hf O Hf Hf O O O O Sn Ca O O O O Ca Ca O O O Sn Ca Sn O Sn O O O O", "tags": "00010101010100010110011010101001110000010110100111100011001011001011111012222121222122121121212221111221221122111111122222211221112121211221211111111111111111111111", "positions_angstrom": [[4.192, 7.309, 6.302], [10.113, 2.678, 6.978], [5.676, 0.878, 5.18], [3.516, 5.895, 12.502], [7.445, 2.252, 6.685], [3.865, 9.069, 12.677], [2.158, 2.069, 6.456], [5.202, 8.597, 11.901], [2.629, 6.923, 6.074], [1.712, 2.975, 12.416], [1.363, 6.406, 8.402], [10.295, 4.942, 10.234], [7.486, 5.762, 8.636], [6.693, 7.176, 8.523], [5.198, 10.013, 5.999], [8.53, 0.299, 9.835], [8.448, 8.192, 6.435], [7.698, 5.377, 10.172], [2.046, 9.045, 14.701], [10.499, 6.681, 6.035], [5.989, 3.708, 5.312], [3.934, 2.869, 10.29], [1.709, 6.7, 10.957], [3.377, 1.341, 7.252], [3.352, 0.74, 14.358], [1.363, 6.176, 6.775], [0.772, 8.031, 14.645], [5.959, 2.256, 6.062], [7.267, 0.655, 10.759], [1.162, 3.162, 7.138], [6.44, 9.789, 7.02], [8.85, 5.961, 12.484], [0.6, 6.309, 9.821], [9.778, 0.03, 10.852], [8.837, 1.728, 7.283], [5.156, 6.067, 5.942], [8.263, 9.516, 8.838], [6.666, 4.734, 7.682], [5.213, 7.354, 9.14], [1.91, 5.993, 12.426], [4.788, 8.552, 5.396], [5.463, 4.288, 11.905], [4.784, 6.058, 10.056], [4.737, 2.256, 7.162], [7.763, 0.963, 13.475], [1.644, 3.34, 8.694], [6.424, 5.077, 6.088], [6.772, 0.646, 12.292], [9.94, 8.75, 14.083], [1.589, 10.228, 12.45], [1.273, 4.513, 12.347], [8.926, 6.031, 7.953], [8.643, 1.626, 8.89], [3.774, 10.405, 6.668], [4.597, 2.912, 11.797], [9.074, 5.84, 10.95], [4.245, 7.67, 7.9], [7.83, 5.786, 5.588], [5.091, 8.581, 10.267], [1.404, 4.589, 6.452], [1.235, 6.822, 13.614], [2.762, 9.933, 13.558], [8.938, 6.659, 6.442], [8.978, 0.225, 6.67], [0.809, 2.227, 16.451], [2.813, 1.052, 8.749], [9.797, 7.255, 10.254], [2.497, 2.379, 9.688], [1.546, 2.17, 10.99], [4.897, 5.789, 11.675], [4.212, 10.172, 17.012], [8.029, 9.513, 7.228], [4.039, 2.88, 16.232], [9.601, 1.347, 23.393], [4.354, 9.18, 22.292], [0.855, 7.741, 23.817], [6.102, 1.345, 23.394], [0.852, 2.718, 18.414], [9.601, 6.596, 23.392], [4.349, 9.431, 20.039], [2.603, 8.064, 22.0], [7.851, 9.183, 22.296], [2.603, 6.593, 23.389], [7.8, 6.692, 20.035], [0.849, 5.301, 23.759], [0.852, 3.93, 22.291], [9.654, 5.501, 19.669], [7.847, 5.303, 23.766], [2.564, 0.139, 19.686], [0.756, 9.392, 20.14], [7.853, 2.495, 23.82], [7.924, 9.395, 20.214], [6.103, 2.816, 22.004], [2.423, 9.07, 18.3], [7.854, 7.745, 23.82], [4.352, 7.742, 23.818], [7.851, 3.933, 22.294], [4.326, 4.171, 20.145], [7.882, 8.119, 18.619], [6.112, 0.324, 19.687], [7.797, 1.416, 19.934], [2.602, 2.813, 21.999], [4.35, 2.492, 23.818], [4.404, 8.352, 18.12], [7.848, 0.054, 23.768], [9.59, 0.094, 21.809], [6.119, 1.762, 17.994], [6.283, 6.88, 17.908], [0.855, 2.492, 23.817], [2.598, 0.089, 21.807], [2.688, 5.578, 19.645], [9.416, 6.797, 18.085], [6.308, 9.381, 18.279], [4.322, 2.781, 18.501], [2.654, 1.592, 18.259], [4.374, 6.778, 19.801], [0.826, 1.379, 19.938], [0.853, 9.18, 22.292], [9.601, 8.068, 22.004], [6.098, 0.093, 21.808], [0.849, 0.051, 23.761], [4.352, 3.931, 22.291], [2.599, 5.339, 21.807], [5.713, 4.405, 18.071], [4.986, 5.61, 15.372], [6.103, 6.594, 23.393], [6.096, 5.342, 21.806], [6.027, 5.63, 19.709], [9.828, 4.192, 18.154], [0.973, 6.681, 19.534], [4.353, 0.051, 23.764], [0.62, 7.425, 16.148], [6.103, 8.066, 22.005], [4.419, 1.43, 19.98], [9.59, 5.343, 21.807], [7.93, 2.88, 18.356], [9.582, 0.278, 19.709], [9.602, 2.818, 22.004], [2.602, 1.344, 23.391], [0.653, 8.12, 18.137], [4.352, 5.3, 23.762], [9.516, 1.682, 18.189], [7.845, 4.17, 19.97], [0.91, 4.2, 20.156], [6.628, 5.418, 16.423], [9.955, 0.428, 13.329], [6.368, 9.538, 12.517], [3.15, 6.622, 17.608], [9.54, 9.367, 18.148], [7.8, 3.8, 16.51], [9.875, 5.231, 16.08], [5.445, 0.914, 15.763], [2.616, 4.167, 18.12], [8.017, 6.455, 15.512], [5.745, 7.073, 12.289], [1.111, 9.588, 10.552], [7.981, 7.566, 13.654], [3.371, 5.079, 16.347], [5.449, 1.619, 12.244], [2.304, 2.358, 15.245], [0.971, 2.21, 13.615], [1.928, 4.431, 15.205], [3.312, 2.981, 12.796], [4.775, 9.086, 16.177]]}, "structure_after_r2SCAN": {"cell_angstrom": [10.5, 10.5, 29.0], "elements": "Si O O O O O O Si O Si O O Si O Si Si O O O O O O O Si O Si Si Si O Si O O Si O Si O O O Si Si O O O O O O Si Si O O O O O O Si Si O O O O O Si Si O O O O Si O Si O Si O Hf Hf O Hf Hf Hf O O Hf Hf O O Hf Hf O Hf O O O O O O O Hf O Hf Hf O O O Hf O O O O O O Hf O O Hf O O O Hf O O O Hf O O O Hf O Hf O O O O O O O Hf Hf O Hf Hf O O O O Sn Ca O O O O Ca Ca O O O Sn Ca Sn O Sn O O O O", "tags": "00010101010100010110011010101001110000010110100111100011001011001011111012222121222122121121212221111221221122111111122222211221112121211221211111111111111111111111", "positions_angstrom": [[4.192, 7.309, 6.302], [10.113, 2.678, 6.978], [5.676, 0.878, 5.18], [3.556, 5.69, 12.498], [7.445, 2.252, 6.685], [3.652, 8.629, 12.444], [2.158, 2.069, 6.456], [5.151, 8.465, 11.87], [2.629, 6.923, 6.074], [1.732, 2.76, 12.372], [1.363, 6.406, 8.402], [10.256, 4.89, 10.221], [7.486, 5.762, 8.636], [6.693, 7.176, 8.523], [5.198, 10.013, 5.999], [8.566, 0.285, 9.833], [8.448, 8.192, 6.435], [7.694, 5.396, 10.171], [2.091, 8.644, 14.707], [10.499, 6.681, 6.035], [5.989, 3.708, 5.312], [3.945, 2.833, 10.301], [1.814, 6.468, 10.874], [3.377, 1.341, 7.252], [3.502, 0.229, 14.047], [1.363, 6.176, 6.775], [0.824, 7.611, 14.682], [5.959, 2.256, 6.062], [7.337, 0.499, 10.843], [1.162, 3.162, 7.138], [6.44, 9.789, 7.02], [8.825, 5.904, 12.49], [0.613, 6.228, 9.818], [9.852, 0.04, 10.745], [8.837, 1.728, 7.283], [5.156, 6.067, 5.942], [8.263, 9.516, 8.838], [6.666, 4.734, 7.682], [5.213, 7.354, 9.14], [1.96, 5.78, 12.338], [4.788, 8.552, 5.396], [5.512, 4.205, 11.849], [4.778, 6.035, 10.03], [4.737, 2.256, 7.162], [7.737, 0.634, 13.635], [1.644, 3.34, 8.694], [6.424, 5.077, 6.088], [6.805, 0.516, 12.353], [9.92, 8.387, 14.46], [1.35, 9.872, 12.586], [1.32, 4.297, 12.287], [8.926, 6.031, 7.953], [8.643, 1.626, 8.89], [3.774, 10.405, 6.668], [4.654, 2.828, 11.798], [9.073, 5.823, 10.963], [4.245, 7.67, 7.9], [7.83, 5.786, 5.588], [5.16, 8.573, 10.243], [1.404, 4.589, 6.452], [1.16, 6.593, 13.439], [2.671, 9.47, 13.45], [8.938, 6.659, 6.442], [8.978, 0.225, 6.67], [1.077, 1.153, 16.058], [2.813, 1.052, 8.749], [9.864, 7.218, 10.303], [2.512, 2.361, 9.674], [1.583, 1.989, 10.939], [4.923, 5.695, 11.638], [4.741, 8.894, 16.252], [8.029, 9.513, 7.228], [4.345, 2.047, 15.928], [9.984, 0.197, 23.082], [4.736, 8.03, 21.981], [1.238, 6.591, 23.505], [6.485, 0.195, 23.082], [1.208, 1.662, 18.098], [9.984, 5.446, 23.081], [4.778, 8.357, 19.664], [2.986, 6.914, 21.688], [8.234, 8.033, 21.984], [2.986, 5.443, 23.078], [8.17, 5.603, 19.704], [1.232, 4.15, 23.448], [1.235, 2.78, 21.979], [10.034, 4.408, 19.38], [8.23, 4.153, 23.454], [2.989, -0.869, 19.372], [1.161, 8.296, 19.834], [8.236, 1.345, 23.508], [8.292, 8.3, 19.904], [6.486, 1.666, 21.693], [2.864, 8.191, 17.937], [8.236, 6.594, 23.509], [4.734, 6.591, 23.507], [8.234, 2.783, 21.982], [4.745, 3.055, 19.851], [8.274, 7.051, 18.294], [6.49, -0.74, 19.39], [8.183, 0.348, 19.601], [2.985, 1.663, 21.687], [4.733, 1.342, 23.507], [4.835, 7.392, 17.678], [8.23, -1.096, 23.457], [9.973, -1.056, 21.497], [6.451, 0.81, 17.675], [6.597, 5.883, 17.678], [1.238, 1.342, 23.506], [2.981, -1.061, 21.496], [3.072, 4.526, 19.417], [9.897, 5.772, 17.879], [6.748, 8.413, 17.926], [4.661, 1.765, 18.198], [3.028, 0.574, 17.888], [4.731, 5.674, 19.643], [1.203, 0.291, 19.589], [1.236, 8.03, 21.98], [9.984, 6.918, 21.693], [6.48, -1.057, 21.497], [1.232, -1.099, 23.449], [4.735, 2.781, 21.98], [2.982, 4.189, 21.495], [5.758, 3.561, 17.646], [5.364, 4.709, 15.043], [6.485, 5.443, 23.081], [6.479, 4.192, 21.495], [6.358, 4.59, 19.424], [10.191, 3.142, 17.808], [1.374, 5.597, 19.357], [4.736, -1.1, 23.452], [0.941, 6.701, 16.015], [6.486, 6.916, 21.693], [4.767, 0.354, 19.655], [9.973, 4.193, 21.496], [8.331, 1.811, 18.029], [9.94, -0.794, 19.403], [9.985, 1.667, 21.693], [2.985, 0.194, 23.08], [1.116, 7.137, 18.035], [4.735, 4.149, 23.451], [9.894, 0.598, 17.84], [8.181, 3.081, 19.613], [1.237, 3.062, 19.849], [6.969, 4.471, 16.14], [10.041, 0.203, 14.192], [6.09, 9.541, 12.611], [3.494, 5.711, 17.413], [9.931, 8.324, 17.887], [8.041, 2.815, 16.259], [10.37, 4.557, 15.892], [5.714, 0.221, 15.328], [2.942, 3.157, 17.878], [8.374, 5.66, 15.501], [5.77, 6.975, 12.247], [1.056, 9.513, 10.584], [7.956, 7.19, 13.985], [3.88, 4.166, 16.222], [5.597, 1.624, 12.272], [2.549, 1.771, 14.96], [0.995, 1.946, 13.52], [2.214, 3.772, 15.225], [3.345, 2.738, 12.786], [5.486, 7.719, 15.683]]}, "run_times": ["melt and quench of 2 cells with the learned potential PET-MAD, 64 runs (164 atoms): 2,916 to 5,098 s each on 4 vCPUs (AMD EPYC, Intel Xeon).", "r²SCAN relaxation, 128 runs (164 atoms): 119 to 1,020 s each on 16 vCPUs (AMD EPYC, Intel Xeon).", "HSE06 single point, 2 runs (164 atoms): 821 to 843 s each on 16 vCPUs (Intel Xeon)."]}